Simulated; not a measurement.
{"formula": "Sr5(PO4)3Cl", "space_group": "P6_3/m", "property": "spin–orbit splittings at the band edges", "method": {"name": "r²SCAN with spin–orbit coupling", "program": "dft", "known_error": "In our tests on 11 semiconductors with no atom heavier than tellurium, r²SCAN's split-off energies were typically 5% under the measured ones (in Carrier and Wei, arXiv:cond-mat/0403409), while its gaps are usually too narrow, and its spin splittings have had only one test against measurement (Sakano et al., arXiv:1205.3005)."}, "notes": ["The bands, and so the gap, were made self-consistent with spin–orbit coupling, with no atom moved.", "The crystal has an inversion, which with time reversal keeps every level twofold, so no band's spins are split.", "The remaining notes are on the crystal's structure and ground state.", "The gap in r²SCAN is typically 20 to 30% too narrow, by our tests."], "structure": {"cell": {"a": 9.898, "c": 7.191}, "sites": [["Sr", "4f", "1/3", "2/3", 0.0012], ["Sr", "6h", 0.008, 0.2572, 0.25], ["P", "6h", 0.4073, 0.3721, 0.25], ["O", "6h", 0.1435, 0.6622, 0.25], ["O", "6h", 0.533, 0.1209, 0.25], ["O", "12i", 0.0894, 0.3561, 0.5763], ["Cl", "2b", 0, 0, 0]], "relaxed_in": "r²SCAN", "starting_structure": "a measured one from the Crystallography Open Database"}, "values": {"r²SCAN_gap_without_the_coupling_eV": 5.94, "r²SCAN_gap_with_the_coupling_eV": 5.94, "valence_top_at": "M", "conduction_bottom_at": "Γ", "valence_spin_splitting_meV": 0, "valence_spin_splitting_coefficient_α_eV_Å": 0, "conduction_spin_splitting_meV": 0, "conduction_spin_splitting_coefficient_α_eV_Å": 0}, "ground_state": {"method": "r²SCAN", "program": "dft", "energy_above_hull_meV_per_atom": 0, "magnetic_order": "none"}, "notes_on_the_results": {"notes": ["Without the coupling, neither edge is a threefold level that lies clear of the other bands, so no split-off energy is given."]}, "run_times": {"this_property": ["r²SCAN+SOC single point with band energies (42 atoms, 36 k-points, with a search for the band edges over many further k-points): 42 s on 16 vCPUs (AMD EPYC)."]}}